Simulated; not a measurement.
{"formula": "Ag2AlGeSe4", "space_group": "I-4", "property": "plasma frequency and Fermi velocity", "method": {"name": "r²SCAN+rVV10", "program": "The DFT code and BoltzTraP2 26.3.1", "known_error": "In our tests on 28 metals, its plasma frequencies missed the measured ones by 13% in the median and were mostly too high, most of all in the magnets Fe and FeSn, at 1.7 and 2.6 times the measured."}, "notes": ["BoltzTraP2 interpolated the bands from 150 irreducible k-points. The sums over the Fermi surface are at 300 K, without spin–orbit coupling. The plasma frequency is Drude's, unscreened. All electrons are taken to have one mean free path λ, which isn't calculated. Correlations that make electrons heavier are left out.", "These are the figures of the magnetic order that is given, and can change much with that order."], "caution": "The crystal's structure or ground state is in some doubt; see the notes after the results.", "structure": {"cell": {"a": 6.023, "c": 11.226}, "sites": [["Ag", "2a", 0, 0, 0], ["Ag", "2c", 0, 0.5, 0.25], ["Al", "2b", 0, 0, 0.5], ["Ge", "2d", 0, 0.5, 0.75], ["Se", "8g", 0.2267, 0.2382, 0.6203]], "relaxed_in": "r²SCAN+rVV10", "starting_structure": "a calculated one from the Alexandria database"}, "values": {"plasma_frequency_eV": 1.34, "rms_fermi_velocity_1e5_m_per_s": 2.24, "resistivity_times_mean_free_path_1e-16_ohm_m2": 68.6, "lowest_plasma_frequency_eV": 1.02, "highest_plasma_frequency_eV": 1.47, "resistivity_times_mean_free_path_along_best_axis_1e-16_ohm_m2": 58.0, "resistivity_times_mean_free_path_along_worst_axis_1e-16_ohm_m2": 108, "spin_polarisation_of_current_percent": -21}, "ground_state": {"method": "r²SCAN+rVV10", "program": "dft", "energy_above_hull_meV_per_atom": 100, "magnetic_order": "ferromagnetic", "kind_of_order_is_decided_in_this_method": false}, "notes_on_the_results": {"notes": ["The plasma frequency is 1.47 eV in the ab plane and 1.02 along c, with a root mean square of 1.34.", "The resistivity times λ is 58.0 × 10⁻¹⁶ Ω m² in the ab plane and 108 along c, with a harmonic mean of 68.6.", "The mean plasma frequency is 0.84 eV for the majority spin and 1.04 eV for the minority spin, which add in squares. In these sums the two spins have 0.21 and 0.13 states per eV and atom, with root-mean-square velocities of 1.79 and 2.82 × 10⁵ m/s. With one relaxation time, the current's spin polarisation is 21%, in favour of the minority spin.", "The remaining notes are on the crystal's structure and ground state.", "The magnetic order is undecided, since no order with opposed spins was tried. DFT often gives a metal weak moments that the real one lacks, so this one's may not be real."]}, "run_times": {"this_property": ["r²SCAN+rVV10 single point with band energies, 3 runs (8 atoms, 432 k-points, spin-polarised): from 35 s (bands at 67 k-points) to 63 s (bands at 320 k-points) on 16 vCPUs (Intel Xeon), summing to 2.4 min.", "BoltzTraP2, band interpolation and Boltzmann transport, 2 runs (8 atoms, 2 bands): 1 s (67 irreducible k-points) and 1 s (150 irreducible k-points) on 4 vCPUs (AMD EPYC).", "Together these used 39 vCPU-minutes."]}}